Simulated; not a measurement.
{"formula": "Sc2FeSnSi", "space_group": "C2/m", "property": "Bader charges", "method": {"name": "r²SCAN, with Bader's analysis of the density", "program": "our DFT code", "known_error": "In our tests on over 100 crystals, our DFT code's and VASP's mean charges of an element differed by 0.01 e in the median, and by about 0.3 e at most, in perchlorates, where our DFT code's match a calculation with all the electrons."}, "notes": ["A Bader charge is not an oxidation state: in a salt it's usually smaller, and in an alloy it also counts how the atoms share the space.", "Our own script averages the atoms' charges, and gives any maximum of the density on a bond between two like atoms of a non-metal or metalloid to those atoms.", "Electrons between the atoms, as in an electride, count as an atom's unless the density has a maximum there.", "The values leave out spin–orbit coupling.", "The remaining notes are on the crystal's structure and ground state.", "r²SCAN puts the magnetic metals Cr, Fe and Co too low in energy beside many of their compounds, so one that has been made can seem unstable, most of all where that element is among its competing phases.", "r²SCAN can give a metal moments that are too large, or that the real one lacks, and can choose the wrong order."], "caution": "The crystal's structure or ground state is in some doubt; see the notes after the results.", "values": {"mean_charges_e": {"Sc": 1.5, "Fe": -0.49, "Sn": -1.5, "Si": -1.01}, "mean_basin_volumes_Å3": {"Sc": 12.1, "Fe": 16.5, "Sn": 32.7, "Si": 19.8}}, "structure": {"cell": {"a": 10.297, "b": 4.08, "c": 10.082, "beta": 118.45}, "sites": [["Sc", "4i", 0.0022, 0, 0.3457], ["Sc", "4i", 0.1873, 0, 0.1283], ["Fe", "4i", 0.2667, 0, 0.6187], ["Sn", "4i", 0.473, 0, 0.1274], ["Si", "4i", 0.3564, 0, 0.4369]], "relaxed_in": "r²SCAN", "starting_structure": "a calculated one from the Open Quantum Materials Database"}, "ground_state": {"method": "r²SCAN", "program": "our DFT code", "energy_above_hull_meV_per_atom": 54, "magnetic_order": "antiferromagnetic"}, "notes_on_the_results": {"notes": ["The remaining notes are on the crystal's structure and ground state.", "In its magnetic order, a distortion strains the crystal by up to 0.4% and shifts atoms by up to 0.03 Å, which is averaged out in the structure that is given."]}, "run_times": {"this_property": ["Our DFT code, r²SCAN single point with Bader charges (20 atoms, 270 k-points, spin-polarised): 2.9 min on 16 vCPUs (AMD EPYC)."]}}